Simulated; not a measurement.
{"formula": "Y5Cu2Au3Al15", "space_group": "I4mm", "property": "optical response and colour of a metal", "method": {"name": "r²SCAN", "program": "dft", "known_error": "In our tests on 21 metals, its reflectance near 633 nm missed the measured one by 4 percentage points in the median, but by 19 to 28 in copper, TiN and AuAl₂, and in an earlier test by 38 in VN."}, "notes": ["The spectrum is that of independent particles, without local fields or spin–orbit coupling. The free electrons' damping isn't calculated, but taken as 0.1 eV. The transitions between bands are smeared by 0.1 eV, and their lifetimes, which would smooth peaks and dips, are left out.", "A reflectance is a flat surface's at normal incidence, and the colour is that of its mirror reflection in daylight. They and ε are means over polarisations. The film is free-standing and has that mean ε, and the sunlight is AM1.5G. The sphere is far smaller than the wavelength, and a value for a range is a mean over photon energy.", "The lowest plasmon is taken as the first energy at which ε₁ rises through zero with an ε₂ under 2, or under 5 if that zero is sharp. The strongest peak of energy loss can lie far higher. Over 8 eV ε₁ often grazes zero, so the plasmon can be many eV wide, and another zero could have counted. Its energy hasn't been tested against measurement."], "structure": {"cell": {"a": 4.159, "c": 54.619}, "sites": [["Y", "2a", 0, 0, 0], ["Y", "2a", 0, 0, 0.1931], ["Y", "2a", 0, 0, 0.3971], ["Y", "2a", 0, 0, 0.597], ["Y", "2a", 0, 0, 0.7948], ["Cu", "2a", 0, 0, 0.0717], ["Cu", "2a", 0, 0, 0.6685], ["Au", "2a", 0, 0, 0.269], ["Au", "2a", 0, 0, 0.4733], ["Au", "2a", 0, 0, 0.8712], ["Al", "2a", 0, 0, 0.1144], ["Al", "2a", 0, 0, 0.3139], ["Al", "2a", 0, 0, 0.5181], ["Al", "2a", 0, 0, 0.7113], ["Al", "2a", 0, 0, 0.9161], ["Al", "4b", 0, 0.5, 0.0487], ["Al", "4b", 0, 0.5, 0.1454], ["Al", "4b", 0, 0.5, 0.242], ["Al", "4b", 0, 0.5, 0.3442], ["Al", "4b", 0, 0.5, 0.4465]], "relaxed_in": "r²SCAN", "starting_structure": "a guess, made by putting other elements into another crystal's structure, and relaxing or resizing it with learned potentials"}, "values": {"unscreened_plasma_energy_of_free_electrons_eV": 4.16, "least_unscreened_plasma_energy_over_polarisations_eV": 3.04, "polarisation_of_plasmon_and_onset": "across c", "lowest_plasmon_eV": 14.11, "interband_onset_eV": null, "reflectance_percent": {"450 nm": 57, "550 nm": 58, "633 nm": 59, "650 nm": 59}, "permittivity_at_633_nm": {"ε1": -0.89, "ε2": 27}, "interband_ε2": {"0.5 eV": 25, "0.75 eV": 50, "1 eV": 30, "1.25 eV": 33, "1.5 eV": 32, "2 eV": 26, "3 eV": 18, "5 eV": 6.7}, "plasmonic_quality_−ε1/ε2_at_633_nm": 0.03, "colour_CIELAB": {"L*": 81, "a*": 0, "b*": 1, "C*": 1}, "sunlight_absorbed_by_an_opaque_piece_percent": 40, "daylight_through_a_10_nm_film_percent": 18, "width_of_hyperbolic_range_eV": 0.0, "absorption_of_a_small_sphere_in_water_um2_per_um3": {"400 to 700 nm": 12, "700 to 1350 nm": 4.3}, "mean_interband_ε2_from_800_to_2500_nm": 36}, "ground_state": {"method": "r²SCAN", "program": "dft", "energy_above_hull_meV_per_atom": 1, "magnetic_order": "none"}, "notes_on_the_results": {"notes": ["The free electrons' plasma energy is 4.16 eV (4.6 across c and 3.0 along c). The plasmon is given for light polarised across c, where the crystal conducts best. That polarisation's ε₁ first rises through zero at 0.81 eV, but with an ε₂ of 35 that is too damped to count as a plasmon. The lowest zero that is sharp, or has little loss, is the plasmon at 14.11 eV.", "Up to 8 eV, the mean ε₂ of the transitions between bands has a local peak of 54 at 0.7 eV. For light polarised across c, the ε₂ of the transitions between bands is already over 1 at 0.3 eV, the lowest energy that is looked at, so no onset is given. A clear window, in which it stays under 1 just above the plasmon, is looked for only where the plasmon lies under 5 eV.", "At 633 nm, by axis, ε is −1.6 + 30i across c and 0.52 + 22i along c. Depending on the polarisation, it reflects 61% across c and 55% along c, a contrast of 6 points.", "The absorption of a small sphere of it in water has no strong, clear peak between 0.5 and 5 eV, but rises to 71 μm² per μm³ by 5 eV. The sphere's plasmon needs ε₁ near −3.5 and a small ε₂.", "From 1.88 eV to 2.61 eV, ε₁ is negative for one polarisation and positive for another, and that is the widest of several such stretches. But to count as hyperbolic it has to be larger in size than ε₂ in both, and no such range is 0.05 eV wide. Within that stretch it comes nearest at 2.28 eV, where ε is −4.5 + 25i across c and 1.4 + 20i along c."]}, "run_times": {"this_property": ["r²SCAN single point with independent-particle optics (25 atoms, 121 k-points, 262 bands, k·p interpolation between the k-points): 6.3 min on 4 vCPUs (AMD EPYC)."]}}